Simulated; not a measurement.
{"formula": "Ba3SrRhO6", "space_group": "R-3c", "property": "dielectric response", "method": {"name": "PBEsol+U (U = 3.5 eV on Rh) perturbation theory, at 0 K, in its magnetic order and averaged over that order's domains", "program": "dft", "known_error": "In our tests of PBEsol on magnetic insulators, nearly all with a U, the electronic permittivity was typically 17% above the measured one (17 crystals, whose mean errors ran from 5 to 40%), and the static one typically 15% off, mostly too high, and at worst by about 43% (19, many measured at room temperature), but no tested crystal had a moment on a 4d or 5d metal."}, "notes": ["The remaining notes are on the crystal's structure and ground state.", "r²SCAN can choose the wrong magnetic order, or give one to a crystal that really has none."], "caution": "Some of these results are doubtful; see the notes after them.", "values": {"static_permittivity": null, "electronic_permittivity": null, "ionic_permittivity": null, "refractive_index": null, "principal_refractive_indices": null, "birefringence": null, "reflectance_below_the_gap": null, "electronic_polarisability_Å3_per_formula_unit": null, "static_permittivity_tensor": null, "electronic_permittivity_tensor": null, "born_charges_e": null, "infrared_active_frequencies_cm-1": null, "permittivity_that_each_adds": null, "other_optical_frequencies_cm-1": null, "highest_polar_longitudinal_frequency_cm-1": null}, "structure": {"cell": {"a": 10.25, "c": 12.113}, "sites": [["Ba", "18e", 0.3651, 0, 0.25], ["Sr", "6a", 0, 0, 0.25], ["Rh", "6b", 0, 0, 0], ["O", "36f", 0.02, 0.172, 0.4002]], "relaxed_in": "r²SCAN", "starting_structure": "a guess, made by putting other elements into another crystal's structure, and relaxing or resizing it with learned potentials"}, "ground_state": {"method": "r²SCAN", "program": "dft", "energy_above_hull_meV_per_atom": 0, "magnetic_order": "ferromagnetic", "kind_of_order_is_decided_in_this_method": false}, "notes_on_the_results": {"notes": ["Those differ slightly, which adds to the error of any difference between the runs, and can by itself fail a check.", "In r²SCAN the gap is under 0.3 eV, so the crystal was relaxed again in PBEsol+U, with a U of 3.5 eV on Rh. These results are for that crystal, and the structure that is given is the one from which it began. The new cell is 2.9% smaller, and its gap on the k-mesh is 0.24 eV.", "The numbers that follow are only as calculated, and are too unsure to count as results. In PBEsol+U the least direct gap is only 0.24 eV, under our limit of 0.3 eV, below which the response to a field may not be converged.", "The k-mesh may be coarse for the vibrations. It wasn't refined further, since a small error in their forces would change the static permittivity by under 4%.", "Electronic permittivity ε∞, with the ions held: 5.96 in the plane of a and b and 5.89 along c, with a mean of 5.94. Well below the gap and above the vibrations, the mean gives a refractive index of 2.437, and the birefringence is 0.014, with the lower index for a field along c. The least direct gap is only 0.24 eV in PBEsol+U, whose gaps are usually too narrow, so the electronic permittivity and the figures that grow with it may be too large. In our tests r²SCAN's ε∞ was 7% above measurement in GaAs, but 29% in Cu₂O, whose band edge has d states.", "Born charges in e, as means over directions: Ba +2.89 (principal values +2.18, +2.78 and +3.70), Sr +2.47 (principal values +1.60, +1.60 and +4.19), Rh +3.12, O −2.38 (principal values −3.46, −1.85 and −1.82).", "Static permittivity, with the ions free and the cell held: 18.9 in the plane of a and b and 17.4 along c, with a mean of 18.4. Of the 12.4 that the ions add to the mean permittivity, 4.30 comes from the vibration at 145 cm⁻¹ (kinetic energy 36% Ba, 25% Rh, 21% O and 17% Sr), 1.57 from that at 222 cm⁻¹ (55% Sr, 24% O and 20% Rh) and 1.54 from that at 159 cm⁻¹ (28% Ba, 26% Sr, 25% Rh and 21% O). The lowest vibration that adds 0.1 or more is at 85 cm⁻¹ (98% Ba), and adds 0.17. The polar vibrations' mean frequency, weighted by what each adds and taken over inverse squares, is 163 cm⁻¹.", "Optical vibrations at Γ, without the longitudinal shift, run from 81 to 526 cm⁻¹, and number 63. The lowest optical vibration's kinetic energy is 52% Ba and 40% Sr, and the highest one's 100% O. With the field that a long polar wave brings, the highest frequency in any direction is 528 cm⁻¹, and that vibration's kinetic energy is 81% O and 16% Rh.", "The remaining notes are on the crystal's structure and ground state.", "The magnetic order is undecided, since the lowest states are too close to rank with confidence.", "A distortion to a lower symmetry strains the crystal by up to 0.6% and shifts atoms by up to 0.04 Å, which is averaged out in the structure that is given.", "Without a U, the gap in r²SCAN of a compound with moments on an open d shell can be several times too narrow.", "The ground state leaves out spin–orbit coupling, which is strong on Rh, and can change or remove the moments, and with them the order and any gap."]}, "run_times": {"this_property": ["PBEsol+U single point, 9 runs (22 atoms, spin-polarised): from 12 s (16 k-points, light settings) to 42 s (32 k-points) on 4 vCPUs (AMD EPYC), summing to 3.5 min.", "PBEsol+U single point (22 atoms, 128 k-points, spin-polarised): 22 s on 16 vCPUs (AMD EPYC).", "PBEsol+U search for the lowest filling of the orbitals, 2 runs (22 atoms, 8 k-points, spin-polarised, light settings): 17 s to 3.5 min each on 4 vCPUs (AMD EPYC).", "PBEsol+U single point (22 atoms, 32 k-points, spin-polarised): 58 s on 4 vCPUs (AMD EPYC).", "PBEsol+U relaxation, 2 runs (22 atoms, spin-polarised): 25 s (108 k-points, 2 steps) and 28 s (48 k-points, 8 steps) on 16 vCPUs (AMD EPYC).", "PBEsol+U single point with band energies, 2 runs (22 atoms, 108 k-points, spin-polarised): 17 s (bands at 5 k-points) and 38 s (bands at 114 k-points) on 16 vCPUs (AMD EPYC).", "PBEsol+U DFPT Γ-point phonons, permittivity and Born charges with their ground state (22 atoms, 108 k-points, further k-points of its own for the field's response, spin-polarised): 8.4 min on 16 vCPUs (AMD EPYC).", "Together these used 3.4 vCPU-hours."]}}